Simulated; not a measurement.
{"formula": "NdB4", "space_group": "P4/mbm", "property": "Seebeck coefficient against doping and temperature", "of": {"carriers": "electrons"}, "method": {"name": "Boltzmann equation at a constant relaxation time, on HSE06's bands without spin–orbit coupling, as our own script fitted them to its levels and r²SCAN's", "program": "Our DFT code and BoltzTraP2 26.3.1", "known_error": "In our tests on five undoped semimetals at 300 K, it had the wrong sign in two, and missed the measured coefficients by 8 to 79 μV/K, while it gave another, Fe₂VAl, a false gap of about 1 eV. In later tests with our DFT code on ScAs and WSi₂, whose bands overlap by over 1 eV, it had the right signs, and missed their small coefficients by up to 7 μV/K. Our only test on a doped crystal whose bands overlap by over 0.1 eV in r²SCAN was Cu₃SbSe₄, which is really a semiconductor, and there it missed measured coefficients by up to 370 μV/K. Those tests were with spin–orbit coupling."}, "notes": ["Each mass is that of one parabolic band with as many electrons and the same conductivity or Seebeck coefficient. Those are of the electrons alone, and count the undoped crystal's own among them.", "The values without an axis are for grains of all orientations side by side.", "While one sign of carrier conducts, the coefficient depends on how the relaxation time changes with energy, and not on its length. The second set of values has scattering in proportion to the density of states, which in doped crystals missed measurements by more, nearly always falling short, and sometimes had the wrong sign. Among undoped semimetals it had the measured sign in CoSi, NbP, NbAs, TaAs and ScAs, but on r²SCAN's bands not in Fe₂VAl.", "Doping only moves the Fermi level in the static crystal's bands, which is crude at 10²¹ per cm³. Phonon drag and polarons are left out, and whether the crystal can be so doped or so heated isn't calculated.", "The remaining notes are on the crystal's structure and ground state.", "Nd is calculated as trivalent, with its 4f electrons held in the core, so their moment and levels are left out. Its PAW file is pslibrary's, regenerated with an added f projector that was set by agreement with VASP."], "caution": "Some of these results are doubtful; see the notes after them.", "structure": {"cell": {"a": 7.239, "c": 4.12}, "sites": [["Nd", "4g", 0.1824, 0.6824, 0], ["B", "4e", 0, 0, 0.2051], ["B", "4h", 0.4117, 0.9117, 0.5], ["B", "8j", 0.0388, 0.1737, 0.5]], "relaxed_in": "r²SCAN", "starting_structure": "a measured one from the Crystallography Open Database"}, "values": {"seebeck_coefficient_microvolt_per_K": null}, "ground_state": {"method": "r²SCAN", "program": "our DFT code", "energy_above_hull_meV_per_atom": 0, "magnetic_order_without_4f_moments": "none"}, "notes_on_the_results": {"notes": ["The interpolation misses further points by about 16 meV, which is more than our check allows. So the figures are only a guide, and aren't counted as this crystal's values.", "The bands are r²SCAN's, corrected by a fit to HSE06's own levels at 77 k-points. Near the edges the fit misses a point that is left out of it by about 13 meV, on average.", "The bands have an overlap of 0.86 eV, against an overlap of 0.82 eV in r²SCAN. A narrow gap or an overlap can change much with the method, and these results with it. The 4f electrons of Nd are held in the core. That leaves out their moments, which would scatter the carriers, and their levels, which may lie in the gap and trap them.", "Within 0.3 eV of their bottom, the conduction bands have minima at Z (one valley), at Γ (one valley, 0.02 eV higher) and at a point near k = (0.4, 0.4, 0.09) (8 valleys, 0.26 eV higher). Here k is in the reciprocal axes of the conventional cell. Valleys with a barrier of under 15 meV between them count as one.", "These bands leave out spin–orbit coupling, which our DFT code can't give with the PAW files that we made to hold 4f in the core. It would change the coefficient wherever it splits or moves a band's edge. In VASP's r²SCAN, the bands have an overlap of 0.83 eV with it, and an overlap of 0.79 eV without.", "BoltzTraP2 interpolated the bands from 678 k-points that symmetry leaves distinct, and misses further points in and around the overlap by about 16 meV.", "If the real crystal has a gap, even HSE06 may leave it too narrow or closed, since the structure was relaxed without one, which can move the bonds that set it.", "The undoped crystal's own electrons and holes change the coefficient by 10 μV/K or more up to 10²¹ per cm³ at 300 K, up to 10²¹ at 600 K and up to 10²¹ at 900 K, and the second set's often at heavier doping and lower temperature too. Those values, of which some even have their sign reversed, hang on the overlap, and on giving electrons and holes the same relaxation time.", "The undoped values hang on the overlap, and the coefficient above all on the assumption that electrons and holes have the same relaxation time. At 300, 600 and 900 K the two sets disagree even in its sign, so the bands alone don't settle it.", "The highest power factor is sought among the dopings of 10¹⁷ to 10²¹ per cm³ that give the coefficient the carriers' own sign, and leave the Fermi level within 0.5 eV of the overlap. At 300, 600 and 900 K it is still rising at one of those limits. At 300, 600 and 900 K its coefficient is under 100 μV/K in size, so the carriers' own conduction of heat would leave a poor thermoelectric."]}, "run_times": {"this_property": ["Our DFT code, r²SCAN single point with band energies, 6 runs (20 atoms, 224 k-points): from 6 s (bands at 30 k-points) to 12 s (bands at 249 k-points) on 16 vCPUs (AMD EPYC), summing to 53 s.", "Our DFT code, r²SCAN single point with band energies (20 atoms, 224 k-points, bands at 9 k-points): 13 s on 4 vCPUs (AMD EPYC).", "Gaussian-process model of a hybrid's correction to the bands, 4 runs: 2 s each on 4 vCPUs (AMD EPYC), summing to 8 s.", "Our DFT code, HSE06 single point with band energies, 3 runs (20 atoms, 45 k-points, light settings): from 4.4 min (bands at 20 k-points) to 6.5 min (bands at 28 k-points) on 16 vCPUs (AMD EPYC), summing to 15 min.", "BoltzTraP2, band interpolation and Boltzmann transport (20 atoms, 8 bands, 678 irreducible k-points): 19 s on 4 vCPUs (AMD EPYC).", "BoltzTraP2, band interpolation and search for valleys (20 atoms, 8 bands, 678 irreducible k-points): 20 s on 4 vCPUs (AMD EPYC).", "Together these used 4.4 vCPU-hours."]}}